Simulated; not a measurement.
{"formula": "Ag2CdSnS4", "space_group": "I-42m", "property": "surface energy and band edges", "of": {"face": "(0 0 1)", "termination": "half a plane of Ag, with 2 S at 1.53 Å beneath it as cut"}, "method": {"name": "r²SCAN+rVV10 on a slab, with HSE06 for the band edges that are marked so", "program": "dft", "known_error": "In our tests on ten faces, ionisation energies were on average 0.4 eV off in HSE06 and 0.8 in r²SCAN, and up to 1.1 and 1.7 too low (MgO), and seven faces' affinities 0.3 and 0.4 eV off on average, and up to 0.9 and 1.2; the surface energy is untested."}, "notes": ["The cut leaves half of one plane on each side, and a face that ends in a whole plane can have very different values.", "The cut breaks 12.3 Ag–S (2.53 Å) bonds per nm², for the two new faces together.", "The slab is bare and stoichiometric. A learned potential (PET-OMat) chose its cut and starting positions, from which r²SCAN+rVV10 relaxed it, with its middle held. A reconstruction may have been missed.", "The values leave out spin–orbit coupling.", "The remaining notes are on the crystal's structure and ground state.", "r²SCAN+rVV10 puts Cu's and Ag's filled d levels too high, so such a compound's gap is typically 0.6 to 1.1 eV too narrow, and can close."], "caution": "Some of these results are doubtful; see the notes after them.", "values": {"surface_energy_J_per_m2": 0.4, "ionisation_energy_eV": 5.39, "electron_affinity_eV": 4.78, "ionisation_energy_hse06_eV": 5.78, "electron_affinity_hse06_eV": 4.47, "gap_at_face_eV": 0.61, "tensile_surface_stress_averaged_over_directions_N_per_m": 0.1, "outer_atoms_move_out_from_slab_middle_A": {"Ag": -1.2}}, "structure": {"cell": {"a": 5.705, "c": 11.887}, "sites": [["Ag", "4d", 0, 0.5, 0.25], ["Cd", "2a", 0, 0, 0], ["Sn", "2b", 0, 0, 0.5], ["S", "8i", 0.24, 0.24, 0.3784]], "relaxed_in": "r²SCAN+rVV10", "starting_structure": "a calculated one from the Alexandria database", "slab": {"atoms": 32, "thickness_A": 23.8, "surface_cell": {"a": 5.7, "b": 5.7, "gamma": 90.0}}}, "ground_state": {"method": "r²SCAN+rVV10", "program": "dft", "energy_above_hull_meV_per_atom": 13, "magnetic_order": "none"}, "notes_on_the_results": {"notes": ["Relaxing moves Ag atoms by up to 1.2 Å, so the values are of a face that has rearranged, and may no longer end as it was cut.", "The remaining notes are on the crystal's structure and ground state.", "Another structure of this formula, one from OQMD in space group Pc, lies 7 meV per atom below the crystal."]}, "run_times": {"this_property": ["The learned potential PET-OMat, first guess at the structure, which DFT may not use (8 atoms): 16 s on 4 vCPUs (AMD EPYC).", "The learned potential PET-OMat, screening and relaxations of candidate slabs, 3 runs (at most 128 atoms): from 35 s (1 face) to 4.8 min (13 faces) on 16 vCPUs, summing to 6.6 min.", "r²SCAN+rVV10 relaxation in a fixed cell, 6 runs (cell with vacuum): from 21 s (24 atoms, 16 k-points, 4 steps) to 2.1 min (64 atoms, 8 k-points, 6 steps) on 16 vCPUs (AMD EPYC), summing to 5.9 min.", "r²SCAN+rVV10 single point, 13 runs: from 10 s (8 atoms, 170 k-points) to 6.5 min (96 atoms, 25 k-points, cell with vacuum) on 16 vCPUs (AMD EPYC), summing to 18 min.", "r²SCAN+rVV10 single point, 4 runs: from 21 s (8 atoms, 150 k-points) to 46 s (40 atoms, 3 k-points, cell with vacuum) on 4 vCPUs (AMD EPYC), summing to 2.1 min.", "r²SCAN+rVV10 single point with band energies, 3 runs (cell with vacuum): from 51 s (32 atoms, 25 k-points, bands at 28 k-points) to 3.2 min (64 atoms, 10 k-points, bands at 18 k-points) on 16 vCPUs (AMD EPYC), summing to 5.7 min.", "r²SCAN+rVV10 single point with band energies, 2 runs (8 atoms, bands at 1 k-point): 11 s (75 k-points) and 12 s (5×5×5 k-mesh) on 4 vCPUs (AMD EPYC).", "HSE06 single point with band energies (8 atoms, 75 k-points, bands at 1 k-point): 21 s on 16 vCPUs (AMD EPYC).", "HSE06 single point, 3 runs (cell with vacuum): from 4.5 min (24 atoms, 9 k-points) to 27 min (40 atoms, 3 k-points) on 16 vCPUs (AMD EPYC), summing to 47 min.", "Together these used 22 vCPU-hours.", "These runs were for 4 cuts of its faces together."]}}